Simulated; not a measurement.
{"formula": "Ca5Co2Sc2O12", "space_group": "C2", "property": "orbital make-up of the electronic states", "method": {"name": "r²SCAN+U (U = 2.3 eV on Co), with Löwdin's projections of the states", "program": "our DFT code", "known_error": "In our tests on eleven compounds of Cr to Ni, VASP's U, which acts on other orbitals than our DFT code's, gave the d states 1 to 9 points more of the valence edge, in one made the lowest empty state another band's, and moved the d states' centre up by up to 0.4 eV and the anion's p down by up to 0.6 in the five where those were compared, while another choice of orbitals often changes a share by 10 to 60% of itself."}, "notes": ["Our DFT code projects the states on free atoms' orbitals, made orthogonal by Löwdin's method, and our own script averages over energy, so counts and shares are approximate.", "A shell's centre is the mean energy of the middle 80% of its filled states, over all its element's atoms, and its marks are the means around their 10% and 90% points. Its count includes its share of the bonds, so a formally empty shell has one too.", "What a shell has below the lowest energy that is counted, as in the 2s bands of N, O and F, is left out, so its count can be short.", "Energies are from the valence-band top, and states are counted down to −12 eV. A shell may have gaps between its marks, so its centre is a mean and needn't be a level. Weight in a distant band can pull a mark far out, and the centre too.", "The U lowers the filled states of the shell that it acts on and raises the empty ones, so these figures depend on its size.", "The shares of the highest filled and the lowest empty state are means over any states that are degenerate with them. Those within 0.3 eV can differ, since a flatter band nearby can outweigh that state.", "The rest of the states lies in shells that aren't named, such as most elements' outer s, or in no orbital, as between the atoms. Most metals' empty p shells aren't projected on, so their neighbours' counts and shares take in part of that weight.", "The empty d shell of Ca is projected on for the shares, and not for the counts.", "The d shells of Ca and Sc are wide enough to take in part of the neighbours' states, so their weight in the filled states can be too high.", "The remaining notes are on the crystal's structure and ground state.", "In our tests on oxides, the gap in r²SCAN with a U missed measured ones by 0.5 eV on average, and was about as often too wide as too narrow.", "r²SCAN+U can choose the wrong magnetic order, or give one to a crystal that really has none."], "caution": "The crystal's structure or ground state is in some doubt; see the notes after the results.", "values": {"filled_shells": {"Co 3d": {"electrons_per_atom": 6.9, "centre_eV": -3.4, "lower_mark_eV": -5.2, "upper_mark_eV": -0.6}, "Sc 3d": {"electrons_per_atom": 1.3, "centre_eV": -2.33, "lower_mark_eV": -4.3, "upper_mark_eV": -0.8}, "O 2p": {"electrons_per_atom": 5.1, "centre_eV": -1.93, "lower_mark_eV": -4.1, "upper_mark_eV": -0.4}}, "shares_within_0.3_eV_of_the_valence_band_top_percent": {"O 2p": 80, "Co 3d": 16, "Ca 3d": 2, "Sc 3d": 1, "the rest": 2}, "shares_within_0.3_eV_of_the_conduction_band_bottom_percent": {"Co 3d": 72, "O 2p": 22, "Ca 3d": 2, "Sc 3d": 1, "the rest": 2}, "shares_of_the_highest_filled_state_percent": {"O 2p": 69, "Co 3d": 28, "Ca 3d": 1, "the rest": 2}, "shares_of_the_lowest_empty_state_percent": {"Co 3d": 73, "O 2p": 20, "Ca 3d": 4, "Sc 3d": 1, "the rest": 2}}, "structure": {"cell": {"a": 8.918, "b": 9.093, "c": 6.33, "beta": 94.89}, "sites": [["Ca", "2a", 0, 0, 0], ["Ca", "4c", 0.1827, 0.5441, 0.6266], ["Ca", "4c", 0.1896, 0.6835, 0.1394], ["Co", "4c", 0.25, 0.8627, 0.7543], ["Sc", "2a", 0, 0.362, 0], ["Sc", "2b", 0, 0.874, 0.5], ["O", "4c", 0.0646, 0.7667, 0.7968], ["O", "4c", 0.0712, 0.4726, 0.2812], ["O", "4c", 0.1334, 0.0262, 0.6765], ["O", "4c", 0.1393, 0.197, 0.1443], ["O", "4c", 0.2144, 0.8008, 0.4672], ["O", "4c", 0.2251, 0.428, 0.9559]], "relaxed_in": "r²SCAN+U (U = 2.3 eV on Co)", "starting_structure": "a calculated one from the Materials Project"}, "ground_state": {"method": "r²SCAN+U", "program": "our DFT code", "energy_above_hull_meV_per_atom": 71, "magnetic_order": "antiferromagnetic", "kind_of_order_is_decided_in_this_method": false}, "notes_on_the_results": {"notes": ["The remaining notes are on the crystal's structure and ground state.", "The magnetic order is undecided, since the lowest states are too close to rank with confidence.", "The gap depends on the order: in r²SCAN+U and on the same k-points, another state, with a net moment of 2.0 μB per formula unit, has a gap that is 0.09 eV narrower.", "The electrons with a U may settle in several states, and this is the lowest that a search found in this cell."]}, "run_times": {"this_property": ["Our DFT code, r²SCAN+U single point with density of states, 2 runs (21 atoms, 4×4×4 k-mesh, 9×9×9 k-mesh for the density of states, spin-polarised): 4.2 to 8.4 min each on 16 vCPUs (AMD EPYC).", "Of these, the runs added for the analysis of the shells (methods run: r²SCAN+U) used 67 vCPU-minutes.", "Of these, the runs added for the analysis of the band edges (methods run: r²SCAN+U) used 2.3 vCPU-hours.", "A calculation may also rest on runs that weren't added for it."]}}